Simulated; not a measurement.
{"series": "Loss of Me from MMe2 as a radical, in the gas", "what_changes": "the central atom, M", "about": "These values are gathered from the members' own records, and the series may have further members that aren't given here. A pair of members is compared in the methods that have both. The methods disagree on it if two put it in opposite orders, each by more than any stated margin, and it's otherwise too close to tell if one is within that margin. Signs are counted likewise. A percentage is null where the mean size is within the margin. Agreement between methods doesn't show that they're right.", "quantities": [{"quantity": "the reaction's enthalpy at 298 K, in kJ/mol", "methods_and_checks": [{"for": ["BeMe2", "MgMe2", "CaMe2", "SrMe2", "BaMe2", "ZnMe2", "CdMe2", "BMe2", "AlMe2", "GaMe2", "InMe2", "SiMe2", "GeMe2", "SnMe2", "PbMe2", "PMe2", "AsMe2", "SbMe2", "BiMe2", "SMe2", "SeMe2", "TeMe2"], "about": "Single points, in Gaussian bases, on PBE0-D3(BJ) structures, with shared vibrational and spin–orbit terms. CCSD(T) is in a triple-zeta basis, with MP2's correction to quadruple zeta. A member may never have been made. The check that follows covers only the members that are marked as within it. On 36 measured main-group bond enthalpies (nearly all to H, halogens or alkyls, and none of them to Ga or In), ωB97M-V is off by a mean of 10 kJ/mol (3.1%), and passes the marks that were set beforehand."}, {"for": ["TiMe2", "ZrMe2", "HfMe2", "TaMe2"], "about": "Single points, in Gaussian bases, on PBE0-D3(BJ) structures, with shared vibrational and spin–orbit terms. CCSD(T) is in a triple-zeta basis, with MP2's correction to quadruple zeta. A member may never have been made. The check that follows covers only the members that are marked as within it. On 30 measured transition metals' bond enthalpies (nearly all to F, Cl or methyl, and none of them to Zr or Hf), ωB97M-V is off by a mean of 18 kJ/mol (4.8%), and passes the marks that were set beforehand."}], "members": [{"member": "BeMe2", "ωB97M-V": 406.0, "PBE0-D3(BJ)": 377.6, "r²SCAN-D4": 362.1, "ωB97M(2)": 390.0, "CCSD(T)": 388.3}, {"member": "MgMe2", "ωB97M-V": 275.3, "PBE0-D3(BJ)": 251.7, "r²SCAN-D4": 240.9, "ωB97M(2)": 266.8, "CCSD(T)": 267.7}, {"member": "CaMe2", "ωB97M-V": 221.1, "PBE0-D3(BJ)": 198.3, "r²SCAN-D4": 191.7, "ωB97M(2)": 202.3, "CCSD(T)": 209.2}, {"member": "SrMe2", "ωB97M-V": 202.7, "PBE0-D3(BJ)": 183.3, "r²SCAN-D4": 175.8, "ωB97M(2)": 185.9, "CCSD(T)": 191.9}, {"member": "BaMe2", "ωB97M-V": 206.8, "PBE0-D3(BJ)": 190.7, "r²SCAN-D4": 184.1, "ωB97M(2)": 190.2, "CCSD(T)": 189.8}, {"member": "TiMe2", "note": "It's within the check. CCSD(T) is unsure for TiMe, whose T1 diagnostic is 0.042.", "ωB97M-V": 264.1, "PBE0-D3(BJ)": 253.9, "r²SCAN-D4": 248.2, "ωB97M(2)": 264.2, "CCSD(T)": 272.6}, {"member": "ZrMe2", "note": "In ωB97M-V, ZrMe2 is a mixture of spins (⟨S²⟩ is 0.66, against 0.00 for a pure singlet), and its energy isn't corrected for that. The methods disagree on the spin of ZrMe2: the triplet is lower in PBE0-D3(BJ) and r²SCAN-D4 and ωB97M(2). Every value is for the singlet. The methods disagree on the spin of ZrMe: the quartet is lower in PBE0-D3(BJ) and r²SCAN-D4. Every value is for the doublet.", "ωB97M-V": 291.4, "PBE0-D3(BJ)": 297.3, "r²SCAN-D4": 285.3, "ωB97M(2)": 291.3, "CCSD(T)": 282.1}, {"member": "HfMe2", "note": "HfMe has a degenerate ground state, whose spin–orbit lowering (about 16 kJ/mol to first order) is treated only roughly, and may be missed in part or wholly. Every method shares that error.", "ωB97M-V": 297.9, "PBE0-D3(BJ)": 302.1, "r²SCAN-D4": 296.9, "ωB97M(2)": 304.9, "CCSD(T)": 300.2}, {"member": "TaMe2", "note": "It's within the check. The methods disagree on the spin of TaMe2: the quartet is lower in PBE0-D3(BJ). Every value is for the doublet.", "ωB97M-V": 297.5, "PBE0-D3(BJ)": 306.2, "r²SCAN-D4": 306.0, "ωB97M(2)": 306.6, "CCSD(T)": 293.8}, {"member": "ZnMe2", "note": "Bonds like this one missed the check: ωB97M-V puts the first bonds of ZnEt2, CdMe2 and HgMe2 15 to 26% over their measured values, and CCSD(T) is high too.", "ωB97M-V": 311.4, "PBE0-D3(BJ)": 298.2, "r²SCAN-D4": 288.7, "ωB97M(2)": 316.0, "CCSD(T)": 319.9}, {"member": "CdMe2", "note": "Bonds like this one missed the check: ωB97M-V puts the first bonds of ZnEt2, CdMe2 and HgMe2 15 to 26% over their measured values, and CCSD(T) is high too. ωB97M-V is 15% from this reaction's measured enthalpy, which is 234 kJ/mol by the data of Luo, Bond Dissociation Energies, CRC Handbook of Chemistry and Physics (2010), Tables 2 to 4. Either may be at fault.", "ωB97M-V": 270.3, "PBE0-D3(BJ)": 254.0, "r²SCAN-D4": 238.8, "ωB97M(2)": 266.8, "CCSD(T)": 263.6}, {"member": "BMe2", "ωB97M-V": 307.4, "PBE0-D3(BJ)": 339.7, "r²SCAN-D4": 336.4, "ωB97M(2)": 316.4, "CCSD(T)": 298.0}, {"member": "AlMe2", "ωB97M-V": 176.3, "PBE0-D3(BJ)": 196.9, "r²SCAN-D4": 199.2, "ωB97M(2)": 181.9, "CCSD(T)": 177.5}, {"member": "GaMe2", "ωB97M-V": 136.3, "PBE0-D3(BJ)": 144.2, "r²SCAN-D4": 141.4, "ωB97M(2)": 141.2, "CCSD(T)": 128.8}, {"member": "InMe2", "ωB97M-V": 112.3, "PBE0-D3(BJ)": 112.4, "r²SCAN-D4": 107.8, "ωB97M(2)": 111.3, "CCSD(T)": 98.0}, {"member": "SiMe2", "note": "It's within the check.", "ωB97M-V": 317.3, "PBE0-D3(BJ)": 301.6, "r²SCAN-D4": 287.3, "ωB97M(2)": 315.6, "CCSD(T)": 306.0}, {"member": "GeMe2", "note": "It's within the check. In PBE0-D3(BJ), GeMe2 keeps 1 stray imaginary mode, of up to 72i cm⁻¹, which pushing the atoms that way didn't remove.", "ωB97M-V": 266.8, "PBE0-D3(BJ)": 261.7, "r²SCAN-D4": 248.3, "ωB97M(2)": 271.7, "CCSD(T)": 265.2}, {"member": "SnMe2", "note": "It's within the check. SnMe has a degenerate ground state, whose spin–orbit lowering (about 13 kJ/mol to first order) is treated only roughly, and may be missed in part or wholly. Every method shares that error.", "ωB97M-V": 230.8, "PBE0-D3(BJ)": 225.2, "r²SCAN-D4": 211.5, "ωB97M(2)": 234.1, "CCSD(T)": 228.5}, {"member": "PbMe2", "note": "It's within the check. PbMe has a degenerate ground state, whose spin–orbit lowering (about 39 kJ/mol to first order) is treated only roughly, and may be missed in part or wholly. Every method shares that error.", "ωB97M-V": 179.7, "PBE0-D3(BJ)": 175.8, "r²SCAN-D4": 162.2, "ωB97M(2)": 182.6, "CCSD(T)": 179.1}, {"member": "PMe2", "note": "It's within the check.", "ωB97M-V": 291.8, "PBE0-D3(BJ)": 284.6, "r²SCAN-D4": 269.3, "ωB97M(2)": 287.2, "CCSD(T)": 277.7}, {"member": "AsMe2", "note": "It's within the check.", "ωB97M-V": 251.8, "PBE0-D3(BJ)": 250.0, "r²SCAN-D4": 236.2, "ωB97M(2)": 255.6, "CCSD(T)": 245.7}, {"member": "SbMe2", "note": "It's within the check.", "ωB97M-V": 225.6, "PBE0-D3(BJ)": 222.4, "r²SCAN-D4": 207.4, "ωB97M(2)": 228.0, "CCSD(T)": 219.4}, {"member": "BiMe2", "ωB97M-V": 168.5, "PBE0-D3(BJ)": 166.0, "r²SCAN-D4": 150.4, "ωB97M(2)": 170.6, "CCSD(T)": 164.4}, {"member": "SMe2", "ωB97M-V": 307.1, "PBE0-D3(BJ)": 300.0, "r²SCAN-D4": 281.5, "ωB97M(2)": 308.9, "CCSD(T)": 300.2}, {"member": "SeMe2", "note": "It's within the check.", "ωB97M-V": 257.3, "PBE0-D3(BJ)": 257.8, "r²SCAN-D4": 241.9, "ωB97M(2)": 266.2, "CCSD(T)": 259.5}, {"member": "TeMe2", "note": "It's within the check. TeMe has a degenerate ground state, whose spin–orbit lowering (about 22 kJ/mol to first order) is treated only roughly, and may be missed in part or wholly. Every method shares that error.", "ωB97M-V": 216.7, "PBE0-D3(BJ)": 217.6, "r²SCAN-D4": 200.7, "ωB97M(2)": 225.2, "CCSD(T)": 219.6}], "agreement": {"margin": 4.0, "all methods": {"on_each_member's_sign": {"agree": 26, "disagree": 0}, "on_each_pair's_order": {"agree": 284, "disagree": 19, "too_close_to_tell": 22}}, "PBE0-D3(BJ) against ωB97M-V": {"on_each_member's_sign": {"agree": 26, "disagree": 0}, "on_each_pair's_order": {"agree": 290, "disagree": 9, "too_close_to_tell": 26}, "mean_difference": -4.65, "mean_absolute_difference_as_percent_of_the_mean_size": 4.4, "mean_absolute_difference_in_changes_between_members_as_percent_of_their_mean_size": 20.7}, "r²SCAN-D4 against ωB97M-V": {"on_each_member's_sign": {"agree": 26, "disagree": 0}, "on_each_pair's_order": {"agree": 295, "disagree": 14, "too_close_to_tell": 16}, "mean_difference": -15.0, "mean_absolute_difference_as_percent_of_the_mean_size": 8.0, "mean_absolute_difference_in_changes_between_members_as_percent_of_their_mean_size": 24.9}, "ωB97M(2) against ωB97M-V": {"on_each_member's_sign": {"agree": 26, "disagree": 0}, "on_each_pair's_order": {"agree": 303, "disagree": 2, "too_close_to_tell": 20}, "mean_difference": -0.335, "mean_absolute_difference_as_percent_of_the_mean_size": 2.6, "mean_absolute_difference_in_changes_between_members_as_percent_of_their_mean_size": 12.5}, "CCSD(T) against ωB97M-V": {"on_each_member's_sign": {"agree": 26, "disagree": 0}, "on_each_pair's_order": {"agree": 309, "disagree": 4, "too_close_to_tell": 12}, "mean_difference": -5.52, "mean_absolute_difference_as_percent_of_the_mean_size": 3.0, "mean_absolute_difference_in_changes_between_members_as_percent_of_their_mean_size": 11.2}}}, {"quantity": "the length of the bond that breaks, in Å", "methods_and_checks": ["Relaxed in PBE0-D3(BJ), in the DFT code. On 33 measured gas-phase bond lengths, PBE0-D3(BJ) is off by a mean of 0.009 Å (0.5%), and passes the marks that were set beforehand."], "members": [{"member": "BeMe2", "PBE0-D3(BJ)": 1.68}, {"member": "MgMe2", "PBE0-D3(BJ)": 2.087}, {"member": "CaMe2", "PBE0-D3(BJ)": 2.38}, {"member": "SrMe2", "PBE0-D3(BJ)": 2.516}, {"member": "BaMe2", "PBE0-D3(BJ)": 2.619}, {"member": "TiMe2", "PBE0-D3(BJ)": 2.095}, {"member": "ZrMe2", "PBE0-D3(BJ)": 2.177}, {"member": "HfMe2", "PBE0-D3(BJ)": 2.151}, {"member": "TaMe2", "PBE0-D3(BJ)": 2.078}, {"member": "ZnMe2", "PBE0-D3(BJ)": 1.926}, {"member": "CdMe2", "PBE0-D3(BJ)": 2.111}, {"member": "BMe2", "PBE0-D3(BJ)": 1.544}, {"member": "AlMe2", "PBE0-D3(BJ)": 1.969}, {"member": "GaMe2", "PBE0-D3(BJ)": 1.987}, {"member": "InMe2", "PBE0-D3(BJ)": 2.197}, {"member": "SiMe2", "PBE0-D3(BJ)": 1.896}, {"member": "GeMe2", "PBE0-D3(BJ)": 1.991}, {"member": "SnMe2", "PBE0-D3(BJ)": 2.19}, {"member": "PbMe2", "PBE0-D3(BJ)": 2.278}, {"member": "PMe2", "PBE0-D3(BJ)": 1.839}, {"member": "AsMe2", "PBE0-D3(BJ)": 1.963}, {"member": "SbMe2", "PBE0-D3(BJ)": 2.16}, {"member": "BiMe2", "PBE0-D3(BJ)": 2.254}, {"member": "SMe2", "PBE0-D3(BJ)": 1.796}, {"member": "SeMe2", "PBE0-D3(BJ)": 1.94}, {"member": "TeMe2", "PBE0-D3(BJ)": 2.136}]}]}